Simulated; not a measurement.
{"defect": "Cl in place of O", "place": "1.8 Å from the electrode's outer plane at interface 1", "stack": "amorphous Al₂O₃ between Mo(110) electrodes", "series": ["Cl in place of O, in a stack of amorphous Al₂O₃ between Mo(110) electrodes, by its depth", "Impurities in place of O at interface 1, in a stack of amorphous Al₂O₃ between Mo(110) electrodes, by the element", "Cl in place of O at the interface, for amorphous Al₂O₃ between electrodes, by the electrode"], "model": "The clean cell has 245 atoms and an area of 112 Å², with sides of 10.3 and 10.9 Å. It repeats the electrode and the oxide with no vacuum, so it's a shorted capacitor with two interfaces, whose outer planes of metal are 18.4 Å apart. The electrode is 5 atomic planes of bcc Mo(110). It has r²SCAN's lattice. The oxide has its exact formula, with no further oxygen for the electrode. So thin a glass lies partly in layers along the electrodes. The learned potential PET-MAD melted the oxide and cooled it over 19 ps to its bulk's density, with springs that kept the electrode whole and the layers from mixing. r²SCAN took the lowest of 3 such stacks, moved oxygen between its faces and its middle to let out a frozen charge, tried 56 local disturbances on it (none of the last round lowered it by over 0.06 eV), and relaxed its atoms and period. It is one model, and a real interface has many structures. A barrier comes from a straight line through the oxide's inner potentials, extended towards the metal, though in a glass they can bend. ", "method": "Plane-wave PAW DFT, with waves that fade out about a cutoff of 510 eV and end at 561, a shifted 2×2×1 k-mesh and 0.2 eV of Gaussian smearing, extrapolated to none. The meta-GGA r²SCAN relaxed all the atoms. The screened hybrid HSE06, the meta-GGA LAK and the GGA PBEsol are single points on its structures. Each functional's last run had a search for lower electronic states, and a free spin unless a note says otherwise. A hybrid gives the oxide the widest gap of these, and is the least suited to the metal. The learned potential PET-MAD relaxed 14 starts at this site. r²SCAN relaxed 3 of the resulting forms. Before r²SCAN's lowest form was chosen, another learned potential relaxed 64 distortions of the best so far, and r²SCAN relaxed 1 of the new forms that it gave. The lattice is the clean stack's. Every formation energy includes r²SCAN's step to a 4×4×1 mesh, which is +0.03 eV. The oxide's band edges are its bulk's in the same functional, lined up by the potential at its inner atoms. A glass's lie in the tails of its bands. The cell is neutral, so any charge on the defect comes from the electrodes, whose Fermi level sets it. Every value is for this cell's 8.9 × 10¹³ defects per cm², with no correction to a lone defect. Inside the oxide that density favours smaller charges, lowers a positive defect's levels and raises a negative one's. No value has vibrations or temperature.", "known_errors": "Against 10 measured barriers for electrons, in stacks with stoichiometric interfaces, HSE06 was 1.34 eV off on average (42% of their size), mostly too low. That failed our check, as it did no better between like cases than predicting no change. Against 8 measured barriers for electrons, in stacks with oxidised interfaces, HSE06 was 0.80 eV off on average (25% of their size), mostly too low. That failed our check, as it did no better between like cases than predicting no change. A defect's shift of the barrier had the measured sign in 9 of 9 cases in HSE06, as a median over sites, though 7 of those medians were under 0.1 eV. No formation energy or size of a shift was checked. Where this model's barriers differ from a real gate's, a defect inside the oxide can take another charge there, and its energy differs by about its charge times that. In r²SCAN, doubling the cell's area (at one k-point) lowered the formation energies of charged defects inside the oxide by 0.07 to 0.21 eV in HfO₂ (four cases, averaging 3.5% of their mean size) and by 0.4 to 0.5 eV in SiO₂ (three, 23%). It moved two in amorphous Al₂O₃ by −0.1 and +0.7 eV, the second of which had rebuilt the small cell's glass, and two at an interface by up to 0.06 eV. A harder search, from other random starts, agreed within 0.02 eV in 22 of 23 sampled cases, and lowered one O vacancy in a glass by 1.4 eV (23%). Both used only PET-MAD. Further starts from another learned potential lowered 5 of 50 cases by over 0.1 eV, by a median of 0.4 eV (19%) and up to 4.8, and the method says whether this case had those. No search annealed, so a lower form can still be missed, above all in a glass.", "notes": ["In r²SCAN Al243 has left its site, 2.9 Å from the electrode's outer plane at interface 1, for a place 2.1 Å away and 4.8 Å from the electrode's outer plane at interface 1, in the amorphous Al₂O₃. So the values are of the defect together with that rearrangement.", "In r²SCAN the bonding also changed over 5 Å from the defect (Mo78–O110), which is particular to this model, and the bands' shifts include that dipole. Atoms there moved by up to 1.0 Å, so in another cell the energy could differ by half an eV or more."], "conventions": "A formation energy exchanges atoms with Cl₂ molecules and O₂ molecules. Edges and peaks count from the Fermi level, and the near atoms' places from the defect, with z rising through the oxide from interface 1 to 2. The barrier runs from the Fermi level to the oxide's conduction edge. The bands' shift fades towards a far electrode because the two are shorted. The barrier's shift follows that of the bands back to the nearer interface, and a positive one raises the electrode's effective work function. A peak is one in the density of Kohn–Sham states on the oxide's atoms near the defect, between −5 and +2.8 eV, and isn't a charge transition level. An orbital of both spins that lay wholly on those atoms would count as two states.", "the_site_in_the_clean_stack_in_r²SCAN": [{"atom": "O181", "bonds_angstrom": ["Al 1.80", "Mo 2.03", "Mo 2.04", "Mo 2.12"], "bader_charge": -1.36}], "formation_energy_eV": {"HSE06": 2.91, "LAK": 3.62, "r²SCAN": 3.28, "PBEsol": 2.87}, "electron_barrier_of_the_clean_interface_eV": {"HSE06": 1.88, "LAK": 1.63, "r²SCAN": 1.53, "PBEsol": 1.1}, "shift_of_that_barrier_eV": {"HSE06": -0.65, "LAK": -0.64, "r²SCAN": -0.63, "PBEsol": -0.58}, "agreement_of_the_functionals": {"formation_energy": "the same sign in all, with a spread of 0.75 eV, or 24% of its mean size", "shift_of_the_barrier": "the same sign in all, with a spread of 0.07 eV, or 11% of its mean size"}, "relaxed_structure": {"r²SCAN": {"bonds_angstrom": {"Cl246": {"Mo68": 2.39, "Mo75": 2.53, "Mo72": 2.55}}, "new_bonds_between_host_atoms_angstrom": {"Mo69–O133": 2.14, "O90–Al160": 1.9, "O110–Al238": 1.88, "O130–Al243": 1.75, "O133–Al180": 1.85, "O150–Al243": 1.75}, "broken_bonds_angstrom": {"Mo68–O133": 3.29, "Mo78–O110": 3.2, "O90–Al136": 2.62, "O130–Al238": 2.88, "O133–Al243": 4.78, "Al144–O150": 2.87, "O201–Al243": 2.97}, "largest_move_of_a_host_atom_angstrom": {"within 5 Å": 2.11, "beyond": 0.96}, "near_atoms_angstrom": {"Cl246": [0.0, 0.0, 0.0], "Mo68": [-0.95, 1.06, -1.92], "Mo75": [1.76, 0.26, -1.8], "Mo72": [-0.64, -1.8, -1.69], "O196": [2.13, 0.39, 1.74], "O206": [-0.59, -0.62, 2.94], "O169": [2.9, -0.94, -0.49], "Al243": [0.92, 0.17, 3.0], "O201": [1.51, -2.32, 1.5], "Al148": [-1.77, 2.52, 0.79], "Al199": [-1.95, -2.45, 0.53], "O114": [-0.03, 3.12, 1.23], "O133": [-3.05, 1.31, 0.6], "Al136": [0.85, -3.42, 0.21], "Al238": [3.15, -1.13, 1.29], "Al228": [0.45, -2.27, 2.94], "Mo79": [2.17, -2.48, -1.86]}}}, "other_minima_without_the_electronic_search": {"r²SCAN": [{"eV_higher": 1.0, "bonded_to": "three Mo and one Al"}, {"eV_higher": 1.04, "bonded_to": "three Mo and one Al"}]}, "electrons": {"HSE06": {"oxide_edges_nearest_the_defect_in_the_clean_stack_eV": {"valence": -3.56, "conduction": 1.88}, "those_edges_as_the_layer_of_defects_shifts_them_eV": {"valence": -3.77, "conduction": 1.67}, "peaks_that_it_adds_in_that_gap": "none found", "bader_electrons_gained_by_the_electrode": 0.29, "bader_charges": {"Cl246": -0.68, "Mo68": 0.08, "Mo75": 0.36, "Mo72": -0.32}, "their_changes_from_the_clean_stack": {"Mo68": -0.39, "Mo75": -0.24, "Mo72": -0.25}, "spin_on_the_near_atoms_muB": 0.0, "shift_of_the_oxide's_bands_eV_by_distance_from_that_interface": {"4 Å": -0.22, "7 Å": -0.41, "10 Å": -0.37, "12 Å": -0.26, "15 Å": -0.1}}, "LAK": {"oxide_edges_nearest_the_defect_in_the_clean_stack_eV": {"valence": -2.86, "conduction": 1.63}, "those_edges_as_the_layer_of_defects_shifts_them_eV": {"valence": -3.07, "conduction": 1.41}, "peaks_that_it_adds_in_that_gap": "none found", "bader_electrons_gained_by_the_electrode": 0.21, "bader_charges": {"Cl246": -0.71, "Mo68": 0.1, "Mo75": 0.35, "Mo72": -0.33}, "their_changes_from_the_clean_stack": {"Mo68": -0.37, "Mo75": -0.24, "Mo72": -0.33}, "spin_on_the_near_atoms_muB": 0.0, "shift_of_the_oxide's_bands_eV_by_distance_from_that_interface": {"4 Å": -0.22, "7 Å": -0.4, "10 Å": -0.37, "12 Å": -0.25, "15 Å": -0.1}}, "r²SCAN": {"oxide_edges_nearest_the_defect_in_the_clean_stack_eV": {"valence": -2.84, "conduction": 1.53}, "those_edges_as_the_layer_of_defects_shifts_them_eV": {"valence": -3.04, "conduction": 1.34}, "peaks_that_it_adds_in_that_gap": "none found", "bader_electrons_gained_by_the_electrode": 0.3, "bader_charges": {"Cl246": -0.68, "Mo68": 0.09, "Mo75": 0.36, "Mo72": -0.3}, "their_changes_from_the_clean_stack": {"Mo68": -0.38, "Mo75": -0.23, "Mo72": -0.24}, "spin_on_the_near_atoms_muB": 0.0, "shift_of_the_oxide's_bands_eV_by_distance_from_that_interface": {"4 Å": -0.2, "7 Å": -0.4, "10 Å": -0.36, "12 Å": -0.25, "15 Å": -0.1}}, "PBEsol": {"oxide_edges_nearest_the_defect_in_the_clean_stack_eV": {"valence": -2.52, "conduction": 1.1}, "those_edges_as_the_layer_of_defects_shifts_them_eV": {"valence": -2.69, "conduction": 0.92}, "peaks_that_it_adds_in_that_gap": "none found", "bader_electrons_gained_by_the_electrode": 0.38, "bader_charges": {"Cl246": -0.63, "Mo68": 0.09, "Mo75": 0.36, "Mo72": -0.22}, "their_changes_from_the_clean_stack": {"Mo68": -0.37, "Mo75": -0.21, "Mo72": -0.19}, "spin_on_the_near_atoms_muB": 0.0, "shift_of_the_oxide's_bands_eV_by_distance_from_that_interface": {"4 Å": -0.18, "7 Å": -0.37, "10 Å": -0.33, "12 Å": -0.23, "15 Å": -0.09}}}, "run_times": ["search of the defect's forms with the learned potential PET-MAD (245 atoms): 217 s on 16 vCPUs (Intel Xeon).", "relaxation with r²SCAN, 6 runs (245 atoms): 64 to 537 s each on 16 vCPUs (AMD EPYC, Intel Xeon, Intel Xeon 6975P-C).", "single point with r²SCAN, 4 runs (245 atoms): 281 to 1,499 s each on 16 vCPUs (AMD EPYC, AMD EPYC 9R45).", "relaxations with a learned potential, and not DFT (245 atoms): 15 s on one shared H100.", "single point with HSE06 (245 atoms): 140 s on one H200.", "run in the DFT code that needed a larger machine (245 atoms): 2,911 s on 32 vCPUs (AMD EPYC).", "single point with HSE06 (245 atoms): 192 s on one H100.", "single point with LAK, 2 runs (245 atoms): 856 to 2,285 s each on 16 vCPUs (AMD EPYC).", "single point with PBEsol, 2 runs (245 atoms): 399 to 622 s each on 16 vCPUs (AMD EPYC, Intel Xeon)."]}